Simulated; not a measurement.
{"formula": "Ba2ScWO6", "space_group": "R-3m", "property": "dielectric response", "method": {"name": "r²SCAN+U (U = 3 eV on W) finite displacements for the vibrations and the Born charges, by forces and Berry phases, and HSE06 perturbation theory for the electronic permittivity, at 0 K, in its magnetic order and averaged over that order's domains", "program": "dft", "known_error": "In our tests of this method on magnetic insulators in which HSE06 gave a value, most of them with a U, the electronic permittivity was typically 5% from the measured one (12 crystals, whose mean errors reached 10%), and the static one typically 7% (15, many measured at room temperature, whose mean errors reached 21%), but no tested crystal had a moment on a 4d or 5d metal."}, "notes": ["Perturbation theory here doesn't take r²SCAN with spin, so the electronic permittivity is HSE06's, on the same structure.", "The indices and the reflectance, at normal incidence, hold well below the gap and above the vibrations, and the polarisability is by Clausius and Mossotti's relation. A single permittivity is a mean over directions, and the single index and the reflectance follow from the mean electronic permittivity. The principal indices are listed lowest first, and the birefringence is their spread.", "Tensors have x along a and y in the plane of a and b, and a Born tensor is that of the atom at its site's listed position, with a row for each direction of the field.", "The listed frequencies are harmonic, at Γ and transverse, with each degenerate set given once. Stability away from Γ wasn't calculated.", "The values leave out spin–orbit coupling.", "The remaining notes are on the crystal's structure and ground state.", "The gap in r²SCAN+U may be too narrow, but a U on Mo or W can also open a gap in a crystal that is really a metal.", "The magnetic orders were compared without spin–orbit coupling, which is strong on W, and can change which is lowest.", "r²SCAN+U can choose the wrong magnetic order, or give one to a crystal that really has none.", "A U can give moments to a compound with one d electron that really has none, as it does the metal SrVO₃, and VO₂, whose ions really pair.", "With a U, an order of the d orbitals can distort a crystal far more than it really does."], "caution": "Some of these results are doubtful; see the notes after them.", "values": {"static_permittivity": 30.0, "electronic_permittivity": 5.95, "ionic_permittivity": 24.1, "refractive_index": 2.44, "principal_refractive_indices": [2.408, 2.408, 2.5], "birefringence": 0.092, "reflectance_below_the_gap": 0.175, "electronic_polarisability_Å3_per_formula_unit": 20.5, "static_permittivity_tensor": [[29.8, 0, 0], [0, 29.8, 0], [0, 0, 30.4]], "electronic_permittivity_tensor": [[5.8, 0, 0], [0, 5.8, 0], [0, 0, 6.25]], "born_charges_e": [{"site": "Ba", "mean": 2.77, "tensor": [[2.71, 0, 0], [0, 2.71, 0], [0, 0, 2.9]]}, {"site": "Sc", "mean": 5.08, "tensor": [[5.02, 0, 0], [0, 5.02, 0], [0, 0, 5.21]]}, {"site": "W", "mean": 6.29, "tensor": [[6.41, 0, 0], [0, 6.41, 0], [0, 0, 6.06]]}, {"site": "O", "mean": -2.82, "tensor": [[-3.21, 0.7, -1.15], [0.7, -2.4, 0.66], [-1.21, 0.7, -2.85]]}], "infrared_active_frequencies_cm-1": [128, 133, 235, 254, 299, 311, 326, 514, 532], "permittivity_that_each_adds": [4.71, 1.61, 7.42, 5.86, 2.37, 0.01, 0.47, 0.57, 1.07], "other_optical_frequencies_cm-1": [115, 115, 120, 137, 248, 289, 389, 418, 793], "highest_polar_longitudinal_frequency_cm-1": 666}, "structure": {"cell": {"a": 5.835, "c": 14.033}, "sites": [["Ba", "6c", 0, 0, 0.2511], ["Sc", "3a", 0, 0, 0], ["W", "3b", 0, 0, 0.5], ["O", "18h", 0.1625, 0.8375, 0.5793]], "relaxed_in": "r²SCAN+U (U = 3 eV on W)", "starting_structure": "a calculated one, made by putting other elements into a structure from the Materials Project or the Crystallography Open Database and relaxing it with the learned potential PET-OMat"}, "ground_state": {"method": "r²SCAN+U", "program": "dft", "energy_above_hull_meV_per_atom": 14, "magnetic_order": "antiferromagnetic"}, "notes_on_the_results": {"notes": ["Of the 24.1 that the ions add to the mean permittivity, 7.42 comes from the vibration at 235 cm⁻¹ (kinetic energy 78% O, 12% W and 10% Sc), 5.86 from that at 254 cm⁻¹ (65% O, 23% Sc and 12% W) and 4.71 from that at 128 cm⁻¹ (54% Ba, 26% W and 18% O). The polar vibrations' mean frequency, weighted by what each adds and taken over inverse squares, is 194 cm⁻¹.", "The lowest optical vibration's kinetic energy is 93% Ba, and the highest one's 100% O.", "Where the gap without exact exchange is narrow or closed, as it is here, HSE06's electronic permittivity can be far off.", "The structure's symmetry forbids piezoelectricity.", "For comparison, the crystal was relaxed again and calculated wholly in PBEsol, with a U of 6.2 eV on W. Its volume there is 1.2% smaller, and its space group is I4/mmm. Its gap on the k-mesh is then 1.11 eV. That gives a mean electronic permittivity of 5.19 and a static one of 33.0, with the lowest vibration at 86 cm⁻¹. That relaxation, and any run in PBEsol with phonons or Berry phases, count in this record's times, but not in its values.", "The remaining notes are on the crystal's structure and ground state.", "The crystal's relaxation began in space group I4/mmm with 10 atoms in the primitive cell, and didn't keep that symmetry.", "The lowest calculated mixture of competing phases rests on the fitted energy of W, with which that metal's compounds are usually off by 0.1 eV for each of its atoms, and seldom by over 0.3. Alloys and other metal-rich compounds of W are left out in r²SCAN+U, and one of them might lower the mixture."]}, "run_times": {"this_property": ["r²SCAN+U finite-difference Γ-point phonons with their ground state (20 atoms, 96 k-points, spin-polarised): 26 min on 16 vCPUs (AMD EPYC).", "r²SCAN+U single point with Berry-phase polarisation, 31 runs (20 atoms, 196 k-points, spin-polarised): 37 to 97 s each on 16 vCPUs, summing to 37 min.", "HSE06 single point (20 atoms, 32 k-points, spin-polarised): 21 min on 16 vCPUs (AMD EPYC).", "HSE06 DFPT permittivity and Born charges with their ground state (20 atoms, 32 k-points, further k-points of its own for the field's response, spin-polarised): 25 min on 32 vCPUs (AMD EPYC).", "PBEsol+U single point, 4 runs (20 atoms, spin-polarised): from 13 s (24 k-points, light settings) to 24 s (32 k-points) on 4 vCPUs (AMD EPYC), summing to 70 s.", "PBEsol+U search for the lowest filling of the orbitals, 2 runs (20 atoms, spin-polarised, light settings): 16 s (15 k-points) and 53 s (12 k-points) on 4 vCPUs (AMD EPYC).", "PBEsol+U relaxation, 2 runs (20 atoms, spin-polarised): 27 s (192 k-points, 2 steps) and 80 s (32 k-points, 22 steps) on 16 vCPUs (AMD EPYC).", "PBEsol+U single point with band energies, 2 runs (20 atoms, 192 k-points, spin-polarised): 27 s (bands at 87 k-points) and 27 s (bands at 43 k-points) on 16 vCPUs (AMD EPYC).", "PBEsol+U DFPT Γ-point phonons, permittivity and Born charges with their ground state (20 atoms, 96 k-points, further k-points of its own for the field's response, spin-polarised): 7.7 min on 16 vCPUs (AMD EPYC).", "Together these used 39 vCPU-hours."]}}